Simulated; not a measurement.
{"formula": "Sr2Nb2O7", "space_group": "Cmc2_1", "property": "relaxed structure and ground state", "method": {"name": "PBEsol", "program": "dft", "in_general": "The crystal is relaxed with density functional theory in a plane-wave PAW code, using PBEsol, a GGA functional, with spin. DFT starts from a learned potential's guess (PET-MAD or PET-OMat) where that lies near the starting structure, and from the starting structure too where the guess goes far. A few collinear magnetic orders are tried wherever a moment survives, and the relaxation keeps the starting symmetry unless such an order lowers it. All this is at 0 K, for perfectly ordered crystals, without zero-point energy, spin–orbit coupling, a Hubbard U or long-range dispersion forces."}, "structure": {"cell": {"a": 3.949, "b": 26.834, "c": 5.687}, "sites": [["Sr", "4a", 0, 0.052, 0], ["Sr", "4a", 0, 0.2098, 0.442], ["Nb", "4a", 0, 0.3388, 0.4737], ["Nb", "4a", 0, 0.4428, 0.9986], ["O", "4a", 0, 0.0479, 0.5237], ["O", "4a", 0, 0.1505, 0.0046], ["O", "4a", 0, 0.2862, 0.6895], ["O", "4a", 0, 0.2991, 0.2122], ["O", "4a", 0, 0.3908, 0.7885], ["O", "4a", 0, 0.407, 0.3001], ["O", "4a", 0, 0.4931, 0.7467]], "relaxed_in": "PBEsol", "starting_structure": "a measured one from the Crystallography Open Database", "before_relaxation": {"space_group": "Cmc2_1", "cell": {"a": 3.933, "b": 26.726, "c": 5.683}, "sites": [["Sr", "4a", 0, 0.0516, 0], ["Sr", "4a", 0, 0.2059, 0.437], ["Nb", "4a", 0, 0.3381, 0.4685], ["Nb", "4a", 0, 0.4423, 0.9971], ["O", "4a", 0, 0.05, 0.5283], ["O", "4a", 0, 0.15, 0.0103], ["O", "4a", 0, 0.287, 0.6873], ["O", "4a", 0, 0.299, 0.2033], ["O", "4a", 0, 0.387, 0.8023], ["O", "4a", 0, 0.408, 0.2983], ["O", "4a", 0, 0.493, 0.7493]]}}, "values": {"volume_Å3_per_atom": 13.7, "density_g_per_cm3": 5.21, "formation_energy_eV_per_atom": -3.008, "band_gap_eV": 2.7, "least_direct_gap_eV": 2.84, "magnetic_order": "none"}, "measured": ["Measured at an unlisted temperature: a = 3.933 Å, b = 26.726 Å and c = 5.683 Å (Ishizawa et al., Acta Crystallographica B 31, 1912, 1975; COD 2106522). The relaxed volume is 0.9% larger. In the measured cell, the relaxed fractional coordinates put every atom within 0.13 Å of its measured place."], "notes_on_the_results": {"notes": ["Relaxed Sr₂Nb₂O₇: space group Cmc2_1, 22 atoms in the primitive cell, 13.70 Å³ per atom, 5.21 g/cm³", "Neighbours: Sr1 has 12 O at 2.53 to 2.99 Å [SrO₁₂ cuboctahedron]. Sr2 has 7 O at 2.44 to 2.95 Å [2 more O at 3.46 Å]. Nb1 and Nb2 have 6 O at 1.83 to 2.27 Å [NbO₆ octahedron, uneven bonds, angles 80 to 101°]. O1 has 2 Nb at 2.00 Å (163° apart) and 3 Sr (1 at 2.68, 1 at 2.71 and 1 at 2.98 Å). O2 has 2 Nb at 2.00 Å (161° apart) and 2 Sr at 2.64 and 2.95 Å. O3 and O4 have 1 Nb at 1.83 to 1.87 Å and 3 Sr at 2.44 to 2.73 Å. O5 has 2 Nb at 1.84 and 2.27 Å (168° apart) and 2 Sr at 2.99 Å. O6 has 2 Nb at 1.97 and 2.08 Å (148° apart) and 2 Sr at 2.53 Å. O7 has 2 Nb at 1.97 and 2.22 Å (173° apart) and 4 Sr (2 at 2.71 and 2 at 2.91 Å). The shortest Sr–Nb distance is 3.46 Å, Nb–Nb 3.88 Å and Sr–Sr 3.95 Å.", "Formation energy: −3.008 eV per atom, from fcc Sr (space group Fm-3m), bcc Nb (space group Im-3m) and O₂ molecules.", "Magnetism: no moments survive from a start with parallel spins.", "Band gap (PBEsol): 2.70 eV, indirect, from the zone-boundary point k = (0.5, 0.5, 0) to Γ. The least direct gap is 2.84 eV, at Γ. Here k is in the reciprocal axes of the conventional cell."]}, "run_times": {"this_calculation": ["PBEsol single point, 2 runs (22 atoms): 31 s (40 k-points, spin-polarised) and 46 s (160 k-points) on 4 vCPUs (AMD EPYC).", "PBEsol relaxation (22 atoms, 40 k-points, 8 steps): 22 s on 4 vCPUs (AMD EPYC).", "PBEsol single point with band energies (22 atoms, 40 k-points, bands at 62 k-points): 31 s on 16 vCPUs (Intel Xeon).", "PBEsol single point with band energies (22 atoms, 40 k-points, bands at 10 k-points): 30 s on 4 vCPUs (AMD EPYC).", "Together these used 17 vCPU-minutes."]}}